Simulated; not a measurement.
{"formula": "MnTiO3", "space_group": "R-3", "property": "the optical frequencies, with the atoms that move in each", "method": {"name": "lattice dynamics at Γ, starting from the crystal as relaxed in AM05", "program": "VASP 6.6.1", "run_in": "AM05", "as_run": ["VASP calculated the vibrations at Γ from displacements in AM05, for the relaxed crystal, in its magnetic order."], "in_general": "The harmonic frequencies at the zone centre of the primitive cell are calculated in the ground state's own method and magnetic order, for a metal or an insulator. They leave out the longitudinal shift, anharmonicity and the rest of the zone, so they can't show that a crystal is stable. Against 15 or more crystals' measurements, r²SCAN's and HSE06's highest frequency was typically 2 or 3% off, more if soft. Our DFT code gives the force constants, or VASP the forces on displaced atoms, from which our own scripts take them. The scripts impose the crystal's symmetry and the acoustic sum rule, and find the modes."}, "notes": ["VASP calculated the vibrations at Γ from displacements in AM05, for the relaxed crystal, in its magnetic order."], "structure": {"cell": {"a": 5.076, "c": 14.119}, "sites": [["Mn", "6c", 0, 0, 0.1437], ["Ti", "6c", 0, 0, 0.353], ["O", "18f", 0.016, 0.3707, 0.9214]], "relaxed_in": "AM05", "starting_structure": "a measured one from the Crystallography Open Database"}, "values": {"lowest_optical_vibration_at_Γ_in_cm⁻¹": 158, "highest_vibration_at_Γ_without_the_longitudinal_shift_in_cm⁻¹": 630}, "notes_on_the_results": {"notes": ["Optical vibrations at Γ in cm⁻¹, each with the element that has the largest share of its kinetic energy: 158 (89% Mn), 178 (×2, 91% Mn), 204 (×2, 57% Mn), 212 (52% Mn), 229 (88% Ti), 253 (×2, 94% O), 275 (×2, 74% O), 319 (×2, 54% Ti), 346 (73% O), 352 (99% O), 388 (×2, 92% O), 441 (×2, 73% O), 453 (54% O), 456 (99% O), 489 (×2, 86% O), 569 (×2, 86% O), 604 (99% O), 630 (95% O). In a polar crystal these are the transverse frequencies.", "Each element's frequency in cm⁻¹, if one of its atoms moved in every primitive cell, all in step, with the other atoms held, as a root mean square over sites and directions: Mn 186, Ti 324 and O 418. The root mean square of all the frequencies at Γ, with the three acoustic ones as zero, is 364 cm⁻¹."]}, "run_times": {"this_calculation": ["VASP, AM05 forces in one displaced cell for Γ phonons, 10 runs (10 atoms, 6×6×6 k-mesh, spin-polarised): 3.4 to 5.9 min each on 16 vCPUs, summing to 44 min."]}}